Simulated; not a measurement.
{"formula": "Ti2.5V2.5Te4", "space_group": "I4/m", "property": "random alloy", "of": {"alloy": "(Ti1-xVx)5Te4", "x": 0.5}, "method": {"name": "r²SCAN on a special quasirandom cell of 54 atoms, at 0 K and without the entropy of mixing", "program": "The DFT code, and icet 4.0 for the arrangement", "known_error": "We have no test on such alloys, and in our tests on eight alloys of two metals, the mixing energy missed the measured or fitted one by 17 meV per atom on average, and by 48 in Cu–Au."}, "notes": ["In our tests on small cells of metals, the k-points left errors of up to 4 meV per atom in the mixing energy. That couldn't be checked here, and the error may be larger.", "In our tests on metals, r²SCAN made strong magnets' moments 14% too large on average, and gave moments to many that have no magnetic order, which can also shift a mixing energy.", "Without a U, r²SCAN's gap in a compound with moments on an open d shell can be several times too narrow, or missing.", "The distances are means over each shared site's 9 or 12 nearest atoms.", "Ti is spread evenly over 2 kinds of site, though real atoms may prefer one.", "The formation energy is relative to bcc V, ω-Ti (lower in r²SCAN than its usual form) and trigonal Te."], "caution": "Some of these results are doubtful; see the notes after them.", "values": {"mixing_energy_meV_per_atom": 40.6, "interaction_parameter_eV_per_shared_site": 0.293, "formation_energy_eV_per_atom": -0.632, "net_spin_moment_μB_per_atom": null, "mean_sizes_of_spin_moments_in_atomic_spheres_μB": {"V": 1.97, "Ti": 0.83}, "density_g_per_cm3": 6.17, "volume_Å3_per_atom": 22.65, "volume_above_vegards_law_percent": 0.3, "mean_nearest_neighbour_distances_Å": {"Ti–Ti": 2.9, "Ti–V": 2.9, "Ti–Te": 2.86, "V–V": 2.83, "V–Te": 2.84}}, "structure": {"cell": {"a": 10.087, "c": 4.011}, "sites": [[{"Ti": 0.5, "V": 0.5}, "2a", 0, 0, 0], [{"Ti": 0.5, "V": 0.5}, "8h", 0.3251, 0.3985, 0], ["Te", "8h", 0.0709, 0.2728, 0]], "relaxed_in": "r²SCAN", "starting_structure": "one between the relaxed Ti5Te4 and V5Te4, both begun in the structure of Ti5Te4, which is a measured one from the Crystallography Open Database"}, "ground_state": {"method": "r²SCAN", "program": "dft", "energy_above_hull_meV_per_atom": 45}, "notes_on_the_results": {"notes": ["Those differ slightly, which adds to the error of any difference between the runs, and can by itself fail a check.", "Among measured and predicted phases the hull is of Ti5Te4 (I4/m), VTe (P6_3/mmc) and V, and lies 4 meV per atom below the end members in this structure, from which the mixing energy is taken.", "The cell's spins were started in the antiferromagnetic order that was found for V5Te4. No other start was tried, so a lower state may exist, and a real alloy's spins may be disordered. The mixing energy is taken from each end member's own lowest state, which for Ti5Te4 is antiferromagnetic.", "Of its spins, 1 of the 15 on Ti ended reversed.", "The cell's net moment of 0.02 μB per atom doesn't count as a value, since it depends on how this one arrangement shares the atoms between the two directions of spin.", "The structure is the supercell's average, in Ti5Te4's symmetry, and the atoms lie up to 0.29 Å from its sites. A learned potential took the relaxation's first steps, and DFT finished it."]}, "run_times": {"this_property": ["r²SCAN single point, 13 runs (9 atoms): from 6 s (192 k-points, light settings) to 36 s (160 k-points, spin-polarised, light settings) on 4 vCPUs (AMD EPYC), summing to 3.6 min.", "r²SCAN single point, 12 runs: from 7 s (9 atoms, 648 k-points) to 93 s (18 atoms, 324 k-points, spin-polarised) on 16 vCPUs (AMD EPYC), summing to 5.0 min.", "r²SCAN relaxation, 4 runs: from 7 s (9 atoms, 192 k-points, 5 steps) to 71 s (18 atoms, 96 k-points, spin-polarised, 8 steps) on 16 vCPUs (AMD EPYC), summing to 2.0 min.", "r²SCAN single point (18 atoms, 80 k-points, spin-polarised, light settings): 36 s on 16 vCPUs (AMD EPYC).", "r²SCAN single point, 5 runs (9 atoms, spin-polarised): from 27 s (48 k-points) to 45 s (192 k-points, light settings) on 4 vCPUs (AMD EPYC), summing to 3.0 min.", "r²SCAN single point with band energies (18 atoms, 324 k-points, bands at 292 k-points, spin-polarised): 1.9 min on 16 vCPUs (AMD EPYC).", "r²SCAN single point with density of states (18 atoms, 48 k-points, 384-point k-mesh for the density of states, spin-polarised): 43 s on 16 vCPUs (AMD EPYC).", "r²SCAN+SOC single point with density of states (18 atoms, 48 k-points, 384-point k-mesh for the density of states): 13 min on 16 vCPUs (AMD EPYC).", "The learned potential PET-OMat, first guess at the structure, which DFT may not use (9 atoms): 9 s on 4 vCPUs (AMD EPYC).", "r²SCAN single point, 12 runs (9 atoms): from 8 s (180 k-points, light settings) to 21 s (160 k-points, spin-polarised, light settings) on 4 vCPUs (AMD EPYC), summing to 2.7 min.", "r²SCAN single point, 40 runs (spin-polarised): from 5 s (18 atoms, 90 k-points, light settings) to 8.0 min (54 atoms, 72 k-points) on 16 vCPUs (AMD EPYC), summing to 20 min.", "r²SCAN relaxation, 20 runs: from 8 s (9 atoms, 192 k-points, 3 steps) to 8.4 min (54 atoms, 36 k-points, spin-polarised, 5 steps) on 16 vCPUs (AMD EPYC), summing to 18 min.", "r²SCAN single point with band energies, 3 runs (18 atoms, 240 k-points, spin-polarised): from 38 s (bands at 20 k-points) to 75 s (bands at 193 k-points) on 16 vCPUs (AMD EPYC), summing to 2.6 min.", "The learned potential PET-OMat, relaxations of the shaken end members, with the choice of their supercell (54 atoms): 26 s on 4 vCPUs (AMD EPYC).", "icet and the learned potential PET-OMat, search for a special quasirandom structure, and its relaxation to start DFT from (54 atoms): 43 s on 4 vCPUs (AMD EPYC).", "r²SCAN relaxation, unconverged (54 atoms, 36 k-points, spin-polarised, 6 steps): 18 min on 16 vCPUs (AMD EPYC).", "Together these used 23 vCPU-hours.", "Of these, the runs added for a random alloy's supercell (methods run: r²SCAN, a learned potential) used 19 vCPU-hours.", "A calculation may also rest on runs that weren't added for it.", "Its runs, timed or not, include those on its pure end members."]}}